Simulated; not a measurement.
{"formula": "La2Ni5B4", "space_group": "C2/m", "property": "surface energy and work function", "of": {"face": "(0 0 1)", "termination": "half a plane of Ni, with La at 0.82 Å beneath it as cut"}, "method": {"name": "r²SCAN on a slab", "program": "dft", "known_error": "In our r²SCAN tests, work functions were 0.2 eV too low on average and up to 0.7 (37 faces of 16 crystals), and five elements' mean surface energies within 21% of measurement; compounds' are untested."}, "notes": ["The slab has no spin, so any moment that Ni would take up at the face is left out.", "The surface stress is rough: in our test on one face of a metal, it went from 0.8 to 1.9 N/m with the mesh and the thickness.", "The cut leaves half of one plane on each side, and a face that ends in a whole plane can have very different values.", "The cut breaks 28.0 La–Ni (3.14 to 3.35 Å), 12.0 La–La (3.44 to 3.65 Å), 8.0 La–B (2.94 Å), 8.0 Ni–Ni (2.55 Å) and 4.0 Ni–B (2.07 Å) bonds per nm², for the two new faces together.", "The slab is bare and stoichiometric. A learned potential (PET-OMat) chose its cut and starting positions, from which r²SCAN relaxed it. A reconstruction may have been missed, and no other thickness was tried."], "structure": {"cell": {"a": 9.751, "b": 5.123, "c": 6.78, "beta": 124.87}, "sites": [["La", "4i", 0.2743, 0, 0.8526], ["Ni", "2a", 0, 0, 0], ["Ni", "8j", 0.0776, 0.2525, 0.3746], ["B", "4i", 0.2212, 0, 0.3403], ["B", "4i", 0.403, 0, 0.3646]], "relaxed_in": "r²SCAN", "starting_structure": "a measured one from the Crystallography Open Database", "slab": {"atoms": 44, "thickness_A": 11.1, "surface_cell": {"a": 5.51, "b": 9.1, "gamma": 94.7}}}, "values": {"surface_energy_J_per_m2": 1.32, "work_function_eV": 2.55, "tensile_surface_stress_averaged_over_directions_N_per_m": 2.0, "outer_atoms_move_out_from_slab_middle_A": {"Ni": -0.23}}, "ground_state": {"method": "r²SCAN", "program": "dft", "energy_above_hull_meV_per_atom": 3, "magnetic_order": "none"}, "notes_on_the_results": {"notes": ["Another cut of this face gives 1.34 J/m², as the mean of its two sides."]}, "run_times": {"this_property": ["The learned potential PET-OMat, first guess at the structure, which DFT may not use (11 atoms): 8 s on 4 vCPUs (AMD EPYC).", "The learned potential PET-OMat, screening and relaxations of candidate slabs, 3 runs (at most 112 atoms): from 46 s (1 face) to 3.6 min (13 faces) on 16 vCPUs (Intel Xeon), summing to 5.3 min.", "r²SCAN relaxation in a fixed cell, 4 runs (cell with vacuum): from 44 s (22 atoms, 64 k-points, 5 steps) to 62 s (33 atoms, 42 k-points, 7 steps) on 16 vCPUs (AMD EPYC), summing to 3.5 min.", "r²SCAN single point, 8 runs: from 37 s (22 atoms, 121 k-points, cell with vacuum) to 79 s (44 atoms, 60 k-points, cell with vacuum) on 16 vCPUs (AMD EPYC), summing to 7.0 min.", "Together these used 4.2 vCPU-hours.", "These runs were for 4 cuts of its faces together."]}}